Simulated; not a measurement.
{"formula": "Ta5NbTe12", "space_group": "C2/m", "property": "plasma frequency and Fermi velocity", "method": {"name": "r²SCAN+rVV10", "program": "The DFT code and BoltzTraP2 26.3.1", "known_error": "In our tests on 28 metals, its plasma frequencies missed the measured ones by 13% in the median and were mostly too high, most of all in the magnets Fe and FeSn, at 1.7 and 2.6 times the measured."}, "notes": ["BoltzTraP2 interpolated the bands from 2638 irreducible k-points. The sums over the Fermi surface are at 300 K, without spin–orbit coupling. The plasma frequency is Drude's, unscreened. All electrons are taken to have one mean free path λ, which isn't calculated. Correlations that make electrons heavier are left out.", "These are the figures of the magnetic order that is given, and can change much with that order."], "caution": "The crystal's structure or ground state is in some doubt; see the notes after the results.", "structure": {"cell": {"a": 6.396, "b": 11.083, "c": 14.121, "beta": 98.67}, "sites": [["Ta", "2a", 0, 0, 0], ["Ta", "4g", 0, 0.3331, 0], ["Ta", "4h", 0, 0.1666, 0.5], ["Nb", "2d", 0, 0.5, 0.5], ["Te", "4i", 0.2081, 0, 0.6294], ["Te", "4i", 0.3764, 0, 0.1289], ["Te", "8j", 0.1237, 0.1666, 0.871], ["Te", "8j", 0.2104, 0.3325, 0.6293]], "relaxed_in": "r²SCAN+rVV10", "starting_structure": "a calculated one from the Alexandria database"}, "values": {"plasma_frequency_eV": 3.54, "rms_fermi_velocity_1e5_m_per_s": 4.77, "resistivity_times_mean_free_path_1e-16_ohm_m2": 19.5, "lowest_plasma_frequency_eV": 1.37, "highest_plasma_frequency_eV": 4.23, "resistivity_times_mean_free_path_along_best_axis_1e-16_ohm_m2": 13.9, "resistivity_times_mean_free_path_along_worst_axis_1e-16_ohm_m2": 94.6, "spin_polarisation_of_current_percent": -13}, "ground_state": {"method": "r²SCAN+rVV10", "program": "dft", "energy_above_hull_meV_per_atom": 38, "magnetic_order": "ferromagnetic"}, "notes_on_the_results": {"notes": ["The plasma frequency is 4.23 eV along b, 4.22 along a and 1.37 normal to the ab plane, with a root mean square of 3.54.", "The resistivity times λ is 13.9 × 10⁻¹⁶ Ω m² along b, 14.0 along a and 94.6 normal to the ab plane, with a harmonic mean of 19.5.", "The mean plasma frequency is 2.34 eV for the majority spin and 2.66 eV for the minority spin, which add in squares. In these sums the two spins have 0.27 and 0.31 states per eV and atom, with root-mean-square velocities of 4.60 and 4.92 × 10⁵ m/s. With one relaxation time, the current's spin polarisation is 13%, in favour of the minority spin.", "The remaining notes are on the crystal's structure and ground state.", "DFT often gives a metal weak moments that the real one lacks, so this one's may not be real."]}, "run_times": {"this_property": ["r²SCAN+rVV10 single point with band energies, 15 runs (18 atoms, 192 k-points, spin-polarised): from 43 s (bands at 55 k-points) to 4.5 min (bands at 439 k-points) on 16 vCPUs, summing to 47 min.", "BoltzTraP2, band interpolation and Boltzmann transport, 5 runs (18 atoms, 20 bands): from 4 s (55 irreducible k-points) to 37 s (2,638 irreducible k-points) on 4 vCPUs, summing to 59 s.", "Together these used 13 vCPU-hours."]}}